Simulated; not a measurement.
{"fragment": "SiH3", "formula": "SiH3", "covered_by": "Cl*, 8 in the cell, or 7.2 a nm²", "face": "Mo(321)", "about": "Part of a network of reactions for the thermal atomic layer deposition of Mo on itself. The slab was cut from the crystal at rev-vdW-DF2's lattice (a = 3.149 Å), and is 8.2 Å thick, with its lowest 45% of atoms held. It has narrow (110) terraces, between close-packed steps. In rev-vdW-DF2's tests of this slab with Cl, CO and an adatom, a finer k-mesh than the energies' moved an energy of adsorption by up to 0.02 eV (0.9%), a wider cell (where the site was the same) by 0.010 eV (0.5%), and more held layers by 0.007 eV (0.4%), where the percentages are of those energies' mean size.", "method": "Plane-wave PAW DFT in our DFT code. rev-vdW-DF2 made the structures and vibrations, from starts that learned potentials proposed, and r²SCAN+rVV10, optB88-vdW and RPBE are single points on those structures. optB88-vdW is close kin to rev-vdW-DF2, so their agreement shows little. RPBE has no dispersion, so it binds large fragments too weakly, to the slab and to each other. A star marks what is adsorbed. Energies are electronic, with no zero-point energy unless they say so. PET-MAD ran with D3 dispersion. The slab is Mo66, with its lowest 30 atoms held, in a cell of 1.11 nm² by 22.5 Å, with a dipole correction. Its k-mesh is 2×2 shifted for structures and 3×3 for energies, which are extrapolated from a Gaussian smearing of 0.2 eV. Each energy had a search for lower electronic states. rev-vdW-DF2's also tested for a magnet, and the other methods have spin only where it found one. In a bond or a structure the slab's atoms are marked (s) and the layer's (l), and z is from the slab's highest atom under the layer alone. Atoms count as bonded within 1.22 times the sum of their covalent radii plus 0.1 Å, and hollows of different stacking aren't told apart. Wavenumbers are with the slab held still, so by the reduced mass the stretch of a bond to one of its atoms is too low, by up to about half where that atom is much the lighter. The layer is held still too, so the stretch of a heavy atom's bond to one of its light atoms can be several times too low. The layer's copies are spectators, and whatever the equation names is added to them. Every structure has that same count, which stay whole on the slab but are arranged anew, and its energy is taken against the layer alone, as its own search arranged it, which needn't be the lowest way. What is added can squeeze the spectators into the rest of a small cell, which can cost more than on a wide face at this coverage. Only a metal atom that is added, bare or in a complex, may bond to spectators, and not if one of its ligands is their like. Any other bond to one counts as another species, and so as another step. Whether such a layer would form, or last at a process's temperature, isn't tested here.", "the_layer_alone_in_rev-vdW-DF2": {"copies_by_their_bonds": {"Cl to 2 Mo": 5, "Cl to 3 Mo": 3}}, "known_errors": ["Against 9 binding energies of H, O and small molecules on Ru, Rh and Ir, derived from measurements, the mean absolute error was 0.33 eV (29% of the mean size) in rev-vdW-DF2, 0.49 (43%) in r²SCAN+rVV10, 0.33 (29%) in optB88-vdW and 0.29 (25%) in RPBE. In rev-vdW-DF2, all of them were too strong. RPBE's error is mostly that of NH₃ and two alkanes, which it binds too weakly or not at all. In rev-vdW-DF2, 7 differences between them of over 0.2 eV (0.61 on average) were 25% off, and 100% had the right sign. So rev-vdW-DF2 missed our pass mark (0.2 eV and 25%, with differences under 50% off and 85% right in sign). Trends between faces are barely tested. No measured case had a halogen, a precursor or a large ligand, or was on Mo or a compound.", "That check is of clean faces. Among spectators only two values were checked, water's binding among O on Ru and CO's barrier to burning among O on Rh (with 0.44 of a layer, against the measured 0.5), and the mean absolute error was 0.18 eV (20% of the mean size) in rev-vdW-DF2, 0.33 (37%) in r²SCAN+rVV10, 0.18 (21%) in optB88-vdW and 0.27 (30%) in RPBE. These are too few for a pass.", "A lower arrangement may exist. A fragment that is no step's reactant has seldom had such a start.", "Of 161 random states and tops on covered faces, a search twice as long from another seed found one lower by over 0.1 eV for 29 (18%), by 1.12 eV at most, and only a higher one for 25. It found one for 1 of the 2 that had none.", "In 14 random cases with no spin in the narrower cells, VASP's r²SCAN+rVV10 gave the saddles' heights over their two ends within 0.008 eV of this program's on average (1.0% of their mean size), and 0.04 eV at worst."], "search": "The learned potential PET-MAD relaxed 68 starts, and then 32 changes to the lowest. Some were set aside, as it bonded to a spectator (15 starts); it broke up (8 starts). Another learned potential relaxed the lowest again. DFT relaxed 5 of the proposed structures.", "reaction": "SiH4(g) → SiH3* + 0.5 H2(g)", "its_energy_eV": {"covered": {"rev-vdW-DF2": -1.8, "r²SCAN+rVV10": -2.07, "optB88-vdW": -1.55, "RPBE": -0.95, "range": "1.12 eV, 70% of their mean size (0.52 eV without RPBE)", "signs": "agree"}, "clean": {"rev-vdW-DF2": -2.44, "r²SCAN+rVV10": -2.74, "optB88-vdW": -2.24, "RPBE": -1.89}}, "rise_from_the_clean_face_eV": {"rev-vdW-DF2": 0.64, "r²SCAN+rVV10": 0.67, "optB88-vdW": 0.69, "RPBE": 0.94, "range": "0.30 eV, 41% of their mean size (0.05 eV without RPBE)", "signs": "agree"}, "in_rev-vdW-DF2": {"bonded": "Si to 4 Mo; H to 1 Mo (×2)", "bonded_on_the_clean_face": "Si to 6 Mo; H to 1 Mo (×2)", "bonds_to_the_slab_Å": {"Si1–Mo(s)": [2.52, 2.6, 2.61, 3.14], "H3–Mo(s)": [1.86], "H4–Mo(s)": [1.87]}, "own_bonds_Å": {"Si1–H2": 1.49, "Si1–H3": 1.67, "Si1–H4": 1.72}, "bader_charge_e": -0.42, "bader_charges_e": {"Si1": 1.24, "H2": -0.6, "H3": -0.55, "H4": -0.51}, "work_function_eV": {"the_layer_alone": 5.08, "with_it": 5.05}, "wavenumbers_cm-1": "182 211 313 425 494 568 619 1046 1254 1420 1457 2138", "to_the_nearest_spectators_Å": ["H3–Cl(l) 3.02", "H4–Cl(l) 3.43", "Si1–Cl(l) 3.44"], "structure_Å": "Si1 0.00 0.00 0.65; H2 -0.27 -0.34 2.08; H3 1.65 -0.24 0.84; H4 -0.25 1.68 0.89; Mo(s) -0.92 -0.41 -1.66; Mo(s) 2.09 0.14 -0.92; Mo(s) 0.08 2.09 -0.90; Mo(s) -2.83 -1.13 -0.11; Cl(l) 3.79 1.55 2.00; Cl(l) -0.18 4.93 1.98; Cl(l) -3.23 0.35 1.78"}, "run_times": ["a search for a fragment's layers with the learned potential PET-MAD (84 atoms): 1,745 s on 16 vCPUs (AMD EPYC).", "anneals by molecular dynamics, and relaxations with a learned potential, and not DFT (74 atoms): 164 s on one shared H100.", "relaxations with a learned potential, and not DFT, 2 runs (74 to 78 atoms): 1 s each on one shared H100.", "rev-vdW-DF2 relaxation of a slab in our DFT code, 9 runs (74 to 78 atoms): 87 to 249 s each on 16 vCPUs (AMD EPYC, Intel Xeon).", "rev-vdW-DF2 single point on a slab in our DFT code, with a search for lower electronic states, 4 runs (74 to 78 atoms): 55 to 618 s each on 16 vCPUs (AMD EPYC, Intel Xeon).", "a search for a fragment's poses with the learned potential PET-MAD (70 atoms): 117 s on 16 vCPUs (AMD EPYC).", "a search for a fragment's poses among spectators with the learned potential PET-MAD (78 atoms): 258 s on 16 vCPUs (Intel Xeon).", "r²SCAN+rVV10 single point on a slab in our DFT code, with a search for lower electronic states, 2 runs (74 to 78 atoms): 205 to 254 s each on 16 vCPUs (AMD EPYC).", "optB88-vdW single point on a slab in our DFT code, with a search for lower electronic states, 2 runs (74 to 78 atoms): 68 to 113 s each on 16 vCPUs (Intel Xeon).", "RPBE single point on a slab in our DFT code, with a search for lower electronic states, 2 runs (74 to 78 atoms): 41 to 92 s each on 16 vCPUs (AMD EPYC, Intel Xeon).", "rev-vdW-DF2 force constants of an adsorbate by finite differences in our DFT code (78 atoms): 262 s on 16 vCPUs (AMD EPYC)."]}